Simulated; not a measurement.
{"formula": "Ca2InN", "space_group": "R-3m", "property": "electric field gradients and quadrupole couplings", "method": {"name": "r²SCAN", "program": "dft", "known_error": "In our tests on 74 crystals, 83 quadrupole couplings of various elements lay typically 10% from the measured ones, and within 25% four times in five, though small ones can be far off."}, "notes": ["The gradients are for atoms at rest. Vzz is the tensor's principal value of largest size. A coupling is the size of eQVzz/h, for the isotope's tabulated quadrupole moment Q (Stone, IAEA, INDC(NDS)-0833, 2021).", "Spin–orbit coupling is left out, which can move the gradients at and beside In. In our tests it moved some heavy elements' by next to nothing, and Bi's in Bi₂Se₃ by over half."], "caution": "Some of these results are doubtful; see the notes after them.", "values": {"sites": {"Ca": {"Vzz_1e21_V_per_m2": 0.77, "asymmetry": 0.0, "isotope": "43Ca", "quadrupole_coupling_size_MHz": 0.759, "highest_NQR_line_MHz": 0.163}, "In": {"Vzz_1e21_V_per_m2": -9.91, "asymmetry": 0.0, "Vzz_axis": "along c", "isotope": "115In", "quadrupole_coupling_size_MHz": 185, "highest_NQR_line_MHz": 30.8}, "N": {"Vzz_1e21_V_per_m2": 1.32, "asymmetry": 0.0, "isotope": "14N", "quadrupole_coupling_size_MHz": 0.653, "highest_NQR_line_MHz": 0.49}}}, "structure": {"cell": {"a": 3.523, "c": 25.57}, "sites": [["Ca", "6c", 0, 0, 0.2158], ["In", "3a", 0, 0, 0], ["N", "3b", 0, 0, 0.5]], "relaxed_in": "r²SCAN", "starting_structure": "a calculated one from the Alexandria database"}, "ground_state": {"method": "r²SCAN", "program": "dft", "energy_above_hull_meV_per_atom": 58, "magnetic_order": "none"}, "notes_on_the_results": {"notes": ["By Löwdin's projections, In's p orbital along the axis of Vzz holds 0.83 electrons, and the two across it 0.58 each on average. These counts move charge from anions to cations, so they compare only between sites with like neighbours, and to about 0.03 electron. In our tests such counts followed large changes of a gradient, but not always those of about 10%.", "At Ca and N, a coarser mesh of k-points may change the gradient by up to a quarter, or by 0.04 × 10²¹ V/m² where it is small.", "The remaining notes are on the crystal's structure and ground state.", "The crystal lies 58 meV per atom above another structure of this formula, a measured one (COD 1531106) in space group Cmcm."]}, "run_times": {"this_property": ["r²SCAN single point with electric field gradients, 2 runs (4 atoms): 10 s (5,488 k-points) and 11 s (12,250 k-points) on 16 vCPUs.", "r²SCAN single point (4 atoms, 2,700 k-points): 27 s on 4 vCPUs (Intel Xeon).", "Together these used 7.4 vCPU-minutes."]}}